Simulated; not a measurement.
{"formula": "CsRbSiTeS2", "space_group": "C2/m", "property": "effective masses", "method": {"name": "r²SCAN+rVV10 without spin–orbit coupling or phonons, as the bare bands' conductivity masses, averaged over each edge's carriers at 300 K", "program": "The DFT code and BoltzTraP2 26.3.1", "known_error": "In our tests against HSE06 with spin–orbit coupling, r²SCAN's mean masses were 8% off for the electrons of 12 semiconductors and 13% off for the holes of nine, which were mostly too light."}, "notes": ["A carrier's mass is the harmonic mean over directions.", "The distance to the next band is the least at one k-point, among the states within 0.1 eV of the edge.", "Spin–orbit coupling on its heavy atoms can change the masses markedly.", "Coordinates of k are in the reciprocal axes of the conventional cell.", "The remaining notes are on the crystal's structure and ground state.", "The gap in r²SCAN+rVV10 is typically 20 to 30% too narrow, by our tests."], "values": {"electron_mass_mₑ": 1.2, "electron_masses_by_direction_mₑ": {"at 19° from [101]": 0.83, "along b": 1.1, "at 3° from [10−1]": 2.2}, "electron_density_of_states_mass_mₑ": 1.2, "effective_density_of_conduction_states_at_300_K_per_cm3": 3.2e+19, "conduction_bottom_at": "zone-boundary point k = (1, 0, −0.5)", "distance_to_the_next_conduction_band_eV": 0.46, "hole_mass_mₑ": 1.1, "hole_masses_by_direction_mₑ": {"along b": 0.81, "at 16° from the normal to the ab plane": 1.1, "at 16° from a": 2.3}, "hole_density_of_states_mass_mₑ": 1.2, "effective_density_of_valence_states_at_300_K_per_cm3": 3.1e+19, "valence_top_at": "zone-boundary point k = (1, 0, 0)", "distance_to_the_next_valence_band_eV": 0.23}, "structure": {"cell": {"a": 13.951, "b": 7.194, "c": 10.265, "beta": 126.88}, "sites": [["Cs", "4i", 0.2299, 0, 0.8469], ["Rb", "4i", 0.4306, 0, 0.6376], ["Si", "4i", 0.1142, 0, 0.1718], ["Te", "4i", 0.1059, 0, 0.4044], ["S", "4g", 0, 0.2249, 0], ["S", "4i", 0.284, 0, 0.2287]], "relaxed_in": "r²SCAN+rVV10", "starting_structure": "a calculated one from the Open Quantum Materials Database"}, "ground_state": {"method": "r²SCAN+rVV10", "program": "dft", "energy_above_hull_meV_per_atom": 7, "magnetic_order": "none"}, "run_times": {"this_property": ["r²SCAN+rVV10 single point with band energies, 5 runs (12 atoms, 30 k-points): from 12 s (bands at 44 k-points) to 31 s (bands at 320 k-points) on 16 vCPUs, summing to 91 s.", "BoltzTraP2, band interpolation and Boltzmann transport (12 atoms, 6 bands, 464 irreducible k-points): 4 s on 4 vCPUs (AMD EPYC).", "Together these used 25 vCPU-minutes."]}}